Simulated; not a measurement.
{"formula": "Bi12GeO20", "space_group": "I23", "property": "the band gap in the modified Becke–Johnson potential, a semilocal stand-in for a hybrid", "method": {"name": "the mBJ potential, starting from the crystal as relaxed in r²SCAN", "program": "VASP 6.6.1", "run_in": "mBJ", "in_general": "Tran and Blaha's potential (2009) is made for gaps. It is self-consistent on the ground state's structure and magnetic order, without spin–orbit coupling. In our tests against measured gaps, it erred by 0.2 eV without bias for 29 common s–p semiconductors, where r²SCAN was 0.55 too low. mBJ averaged 0.7 too low for wide-gap insulators, 0.4 for empty d shells and 1.3 for copper(I). Open d shells can be far off. VASP gives the potential and its levels, and our own scripts find the band edges.", "caveats": ["The authors of mBJ fitted its two parameters to the measured band gaps of 23 solids, and this crystal may have been among them."]}, "values": {"band_gap_in_mBJ_in_eV": 3.62, "excess_of_the_least_direct_gap_over_the_band_gap_in_mBJ_in_eV": 0.26}, "structure": {"cell": {"a": 10.191}, "sites": [["Bi", "24f", 0.0165, 0.1762, 0.6813], ["Ge", "2a", 0, 0, 0], ["O", "8c", 0.1003, 0.1003, 0.1003], ["O", "8c", 0.3049, 0.3049, 0.3049], ["O", "24f", 0.0127, 0.3663, 0.2515]], "relaxed_in": "r²SCAN", "starting_structure": "a measured one from the Crystallography Open Database"}, "notes_on_the_results": {"notes": ["Band gap in mBJ, by VASP, on the structure that r²SCAN gave: 3.62 eV, indirect, from Γ to H. The least direct gap is 3.89 eV, at a point near k = (0.53, 0, 0). Here k is in the reciprocal axes of the conventional cell.", "The potential's strength c, which follows from the cell's mean of |∇ρ|/ρ, is 1.37. Becke and Johnson's own potential has c = 1.", "Band gap in r²SCAN itself, by our DFT code in the ground state: 2.94 eV, indirect, from Γ to H."]}, "run_times": {"this_calculation": ["VASP, mBJ ground state and band-edge search (33 atoms, 3×3×3 k-mesh): 16 min on 16 vCPUs (AMD EPYC)."]}}